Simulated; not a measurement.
{"formula": "Na5Pr4Ge4O16F", "space_group": "I-4", "property": "band gap under pressure", "method": {"name": "r²SCAN, from cells of slightly less and more volume with the shape and atoms relaxed, at 0 K", "program": "our DFT code", "known_error": "In our tests of r²SCAN on nine mostly stiff crystals without moments, the gap's dE/d ln V was on average 1.0 eV from the measured one and its dE/dP 7 meV per GPa, though a soft crystal's error per GPa can be many times that; none of those tests used our PAW files with 4f in the core."}, "notes": ["With 4f held in the core, the band edges are those of the other electrons, and the real crystal may have a 4f level between them.", "The remaining notes are on the crystal's structure and ground state.", "Pr is calculated as trivalent, with its 4f electrons held in the core, so their moment and levels are left out. Its PAW file is pslibrary's, regenerated with an added f projector that was set by agreement with VASP.", "Pr's filled 4f level can really lie above the anions' bands, and narrow the gap greatly.", "The gap in r²SCAN is usually too narrow, unless a real 4f level lies inside it."], "structure": {"cell": {"a": 12.128, "c": 5.711}, "sites": [["Na", "2a", 0, 0, 0], ["Na", "8g", 0.0868, 0.3953, 0.4741], ["Pr", "8g", 0.116, 0.8177, 0.4743], ["Ge", "8g", 0.1018, 0.248, 0.9895], ["O", "8g", 0.0351, 0.2195, 0.7236], ["O", "8g", 0.0458, 0.1723, 0.2205], ["O", "8g", 0.1061, 0.3902, 0.0445], ["O", "8g", 0.2039, 0.7618, 0.0748], ["F", "2b", 0, 0, 0.5]], "relaxed_in": "r²SCAN", "starting_structure": "a calculated one from the Materials Project"}, "values": {"gap_slope_with_pressure_meV_per_GPa": 55.3, "gap_slope_with_log_volume_eV": -4.9, "least_direct_gap_slope_with_log_volume_eV": -4.9, "hydrostatic_bulk_modulus_GPa": 88.6}, "ground_state": {"method": "r²SCAN", "program": "our DFT code", "energy_above_hull_meV_per_atom": 3, "band_gap_eV": 4.55, "magnetic_order_without_4f_moments": "none"}, "notes_on_the_results": {"notes": ["With 2% less and more volume (steps of 0.02 in ln V), and the shape and atoms relaxed, the pressure changes by +1.84 and −1.70 GPa, which is a bulk modulus of 88.6 GPa. Each 1% of volume changes a by 0.34% and c by 0.33%.", "The r²SCAN gap changes by +99 meV when squeezed and by −98 meV when stretched, so dE/d ln V is −4.90 eV and dE/dP is 55.3 meV per GPa.", "The gap stays direct, so the least direct gap has nearly the same slope."]}, "run_times": {"this_property": ["Our DFT code, r²SCAN relaxation in a fixed cell, 7 runs (30 atoms, 81 k-points): from 20 s (3 steps) to 38 s (5 steps) on 16 vCPUs (AMD EPYC), summing to 3.1 min.", "Our DFT code, r²SCAN single point with band energies, 3 runs (30 atoms, 24 k-points, bands at 34 k-points): 14 to 16 s each on 16 vCPUs (AMD EPYC), summing to 45 s.", "Together these used 62 vCPU-minutes."]}}